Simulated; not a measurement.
{"formula": "MnScInF6", "space_group": "P312", "property": "piezoelectric response", "method": {"name": "r²SCAN+U (U = 1.7 eV on Mn), from the Berry phases and stresses of strained cells, the Born charges and the vibrations at Γ, at 0 K, with those charges from Berry phases, and with the electronic permittivity in HSE06, in its magnetic order", "program": "dft", "known_error": "In our tests of r²SCAN on three crystals like wurtzite, d₃₃ was 2 to 20% from the measured one, and a soft crystal's coefficients, or those whose electrons' and atoms' parts largely cancel, can be much further off; none of those tests was on a magnet."}, "notes": ["Perturbation theory here doesn't take r²SCAN with spin, so the electronic permittivity, on which k² and g rest in part, is HSE06's. In our tests HSE06's electronic permittivity was 5% below the measured one in MnO, and 7 to 25% below PBEsol+U's in four oxides.", "The coefficients are the independent ones of one domain, in Voigt's notation, with x along a and y in the plane of a and b. e is for a held strain, and d for a free crystal. Both change sign in the inverted crystal.", "The remaining notes are on the crystal's structure and ground state.", "In our tests on five chlorides and bromides, the gap in r²SCAN with a U was up to 1.5 eV too narrow. We have tested no fluoride, whose gap may be several eV too narrow.", "r²SCAN+U can choose the wrong magnetic order, or give one to a crystal that really has none."], "caution": "The crystal's structure or ground state is in some doubt; see the notes after the results.", "structure": {"cell": {"a": 5.631, "c": 5.71}, "sites": [["Mn", "1a", 0, 0, 0], ["Sc", "1c", "1/3", "2/3", 0], ["In", "1f", "2/3", "1/3", 0.5], ["F", "6l", 0.0556, 0.3468, 0.1943]], "relaxed_in": "r²SCAN+U (U = 1.7 eV on Mn)", "starting_structure": "a calculated one from the Alexandria database"}, "values": {"largest_longitudinal_e_C_per_m2": 0.17, "largest_longitudinal_d_pC_per_N": 6.7, "largest_shear_d_pC_per_N": 13.4, "size_of_hydrostatic_d_pC_per_N": 0.0, "largest_longitudinal_g_mV_m_per_N": 56.2, "largest_thickness_coupling_k2_percent": 0.3, "largest_shear_thickness_coupling_k2_percent": 1.9, "largest_clamped_film_e31f_C_per_m2": 0.28, "largest_harvesting_figure_GPa": 0.67, "e_C_per_m2": {"e14": -0.05, "e22": 0.17}, "d_pC_per_N": {"d14": 0.1, "d22": 6.7}, "elastic_constants_GPa": {"C11": 71.4, "C12": 46.6, "C13": 23.0, "C33": 26.5, "C44": 9.3, "C15": -3.5}}, "ground_state": {"method": "r²SCAN+U", "program": "dft", "energy_above_hull_meV_per_atom": 69, "magnetic_order": "ferromagnetic", "kind_of_order_is_decided_in_this_method": false}, "notes_on_the_results": {"notes": ["The longitudinal e is largest in size along the lattice's [1 −1 0], at +0.17 C/m². Of that, +0.02 comes from the electrons with the atoms held, and +0.15 from the atoms' shifts, to which the vibration at 175 cm⁻¹ (86% F and 12% Mn, by kinetic energy) gives +0.11.", "A plate's most nearly longitudinal thickness vibration has a coupling k² of up to 0.3%, with the plate's normal along the lattice's [1 −1 0]. Along it, the static permittivity with the cell held is 13.2, and the stiffness against stretching is 71 GPa. A shear thickness vibration's k² is up to 1.9%, with the normal along a. Its motion is along (x, y, z) = (0.00, 1.00, 0.00), with an e of 0.17 C/m² in size and a stiffness at zero field of 12.4 GPa. The static permittivity along that normal is 13.2.", "In a film that its substrate holds in the plane, the transverse coefficient e₃₁,f, which is the charge on its faces for a stretch in the plane, is up to 0.28 C/m² in size, with the film's normal along the lattice's [1 −1 0]. With that normal, e₃₁,f is −0.28 C/m² for a stretch along (x, y, z) = (0.49, 0.85, 0.16), against −0.05 for one across that. Of the −0.28, −0.04 comes from the electrons with the atoms held, and −0.24 from the atoms' shifts, to which the vibration at 175 cm⁻¹ (86% F and 12% Mn, by kinetic energy) gives −0.17. The harvesting figure e₃₁,f²/ε is up to 0.67 GPa, with the normal along the lattice's [1 −1 0], where the film's relative permittivity is 13.2.", "In size, the largest longitudinal d is 6.7 pC/N, along the lattice's [1 −1 0]. The largest voltage coefficient g of a plate with electrodes on its faces, which is d over the free crystal's permittivity, both along its normal, is 56.2 mV m/N, along the lattice's [1 −1 0]. The largest shear coefficient of any cut is 13.4 pC/N in size, with the field along a, and the shear in a plane that contains the field. The crystal isn't polar, so an equal pressure on all sides gives no polarisation.", "For comparison, the crystal was relaxed again and calculated wholly in PBEsol, with a U of 3.9 eV on Mn. Its volume there is 0.8% smaller. Its gap on the k-mesh is then 3.70 eV. That gives a largest longitudinal e of 0.16 C/m² and d of 6.0 pC/N. That relaxation, and any run in PBEsol with phonons or Berry phases, count in this record's times, but not in its values.", "The remaining notes are on the crystal's structure and ground state.", "The magnetic order is undecided, since the lowest states are too close to rank with confidence.", "The gap depends on the order: in r²SCAN+U and on the same k-points, another state, with opposed spins and no net moment, has a gap that is 0.26 eV wider."]}, "run_times": {"this_property": ["r²SCAN+U finite-difference Γ-point phonons with their ground state (9 atoms, 4×4×4 k-mesh, spin-polarised): 2.0 min on 16 vCPUs (Intel Xeon).", "r²SCAN+U single point with Berry-phase polarisation, 15 runs (9 atoms, spin-polarised): from 18 s (4×4×4 k-mesh) to 55 s (5×5×5 k-mesh) on 4 vCPUs (Intel Xeon), summing to 9.5 min.", "HSE06 single point (9 atoms, 3×3×3 k-mesh, spin-polarised): 24 s on 16 vCPUs (Intel Xeon).", "HSE06 DFPT permittivity and Born charges with their ground state (9 atoms, 3×3×3 k-mesh, further k-points of its own for the field's response, spin-polarised): 3.0 min on 16 vCPUs (Intel Xeon).", "PBEsol+U single point (9 atoms, 4×4×4 k-mesh, spin-polarised): 8 s on 4 vCPUs (AMD EPYC).", "PBEsol+U relaxation (9 atoms, 4×4×4 k-mesh, spin-polarised, 7 steps): 17 s on 4 vCPUs (AMD EPYC).", "PBEsol+U relaxation (9 atoms, 7×7×7 k-mesh, spin-polarised, 2 steps): 9 s on 16 vCPUs (AMD EPYC).", "PBEsol+U single point with band energies, 3 runs (9 atoms, 7×7×7 k-mesh, spin-polarised): from 14 s (bands at 15 k-points) to 25 s (bands at 68 k-points) on 4 vCPUs (AMD EPYC), summing to 54 s.", "PBEsol+U DFPT Γ-point phonons, permittivity and Born charges with their ground state (9 atoms, 4×4×4 k-mesh, further k-points of its own for the field's response, spin-polarised): 24 s on 16 vCPUs (Intel Xeon).", "PBEsol+U single point with Berry-phase polarisation, 5 runs (9 atoms, 5×5×5 k-mesh, spin-polarised): 18 to 29 s each on 4 vCPUs (Intel Xeon), summing to 2.2 min.", "Together these used 2.4 vCPU-hours."]}}